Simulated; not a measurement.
{"formula": "NbO2I", "space_group": "Pnma", "property": "effective masses", "method": {"name": "r²SCAN+rVV10 without spin–orbit coupling or phonons, as the bare bands' conductivity masses, averaged over each edge's carriers at 300 K", "program": "The DFT code and BoltzTraP2 26.3.1", "known_error": "In our tests against HSE06 with spin–orbit coupling, r²SCAN's mean masses were 8% off for the electrons of 12 semiconductors and 13% off for the holes of nine, which were mostly too light."}, "notes": ["The layers lie in the bc plane.", "A carrier's mass is the harmonic mean over directions.", "The distance to the next band is the least at one k-point, among the states within 0.1 eV of the edge.", "Coordinates of k are in the reciprocal axes of the conventional cell.", "The remaining notes are on the crystal's structure and ground state.", "The gap in r²SCAN+rVV10 is typically 20 to 30% too narrow, by our tests."], "structure": {"cell": {"a": 20.953, "b": 3.763, "c": 3.917}, "sites": [["Nb", "4c", 0.0662, 0.25, 0.0473], ["O", "4c", 0.0723, 0.25, 0.5041], ["O", "4c", 0.4679, 0.25, 0.4948], ["I", "4c", 0.3251, 0.25, 0.4984]], "relaxed_in": "r²SCAN+rVV10", "starting_structure": "a calculated one from the Materials Project"}, "values": {"electron_mass_mₑ": 0.83, "electron_masses_by_direction_mₑ": {"along c": 0.45, "along b": 0.87, "along a": 3.7}, "electron_mass_within_layers_mₑ": 0.59, "electron_density_of_states_mass_mₑ": 1.0, "effective_density_of_conduction_states_at_300_K_per_cm3": 2.6e+19, "conduction_bottom_at": "Γ", "distance_to_the_next_conduction_band_eV": 0.0, "hole_mass_mₑ": 0.94, "hole_masses_by_direction_mₑ": {"along c": 0.45, "along b": 1.7, "along a": 2.5}, "hole_mass_within_layers_mₑ": 0.72, "hole_density_of_states_mass_mₑ": 1.9, "effective_density_of_valence_states_at_300_K_per_cm3": 6.5e+19, "valence_top_at": "near k = (0, 0.4, 0)", "distance_to_the_next_valence_band_eV": 0.0}, "ground_state": {"method": "r²SCAN+rVV10", "program": "dft", "energy_above_hull_meV_per_atom": 0, "magnetic_order": "none"}, "run_times": {"this_property": ["r²SCAN+rVV10 single point with band energies, 6 runs (16 atoms, 30 k-points): from 8 s (bands at 54 k-points) to 28 s (bands at 320 k-points) on 16 vCPUs (AMD EPYC), summing to 1.8 min.", "r²SCAN+rVV10 single point with band energies (16 atoms, 30 k-points, bands at 1 k-point): 9 s on 4 vCPUs (AMD EPYC).", "BoltzTraP2, band interpolation and Boltzmann transport (16 atoms, 8 bands, 458 irreducible k-points): 15 s on 4 vCPUs (AMD EPYC).", "Together these used 30 vCPU-minutes."]}}